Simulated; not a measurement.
{"formula": "NaIn2VF6", "space_group": "R-3m", "property": "electric field gradients and quadrupole couplings", "method": {"name": "r²SCAN+U (U = 1 eV on V)", "program": "dft", "known_error": "In our tests on 74 crystals, none a known magnet or with a U, 83 quadrupole couplings lay typically 10% from the measured ones, but small ones can be far off, and in four salts with nearly degenerate d orbitals Fe's Mössbauer splittings were mostly 1.6 to 3 times too large."}, "notes": ["The gradients are for atoms at rest. Vzz is the tensor's principal value of largest size. A coupling is the size of eQVzz/h, for the isotope's tabulated quadrupole moment Q (Stone, IAEA, INDC(NDS)-0833, 2021).", "Spin–orbit coupling is left out, which can move the gradients at and beside In. In our tests it moved some heavy elements' by next to nothing, and Bi's in Bi₂Se₃ by over half.", "The gradients are those of the magnetic state, whose order, uneven filling of the orbitals or slight distortion can give a site a gradient or an asymmetry that the structure's symmetry forbids. Where it makes a site's atoms differ, the largest is given. An NQR line leaves out the hyperfine field of that order, which would split it.", "The remaining notes are on the crystal's structure and ground state.", "In our tests on five chlorides and bromides, the gap in r²SCAN with a U was up to 1.5 eV too narrow. We have tested no fluoride, whose gap may be several eV too narrow.", "r²SCAN+U can choose the wrong magnetic order, or give one to a crystal that really has none."], "caution": "The crystal's structure or ground state is in some doubt; see the notes after the results.", "structure": {"cell": {"a": 5.933, "c": 14.936}, "sites": [["Na", "3a", 0, 0, 0], ["In", "6c", 0, 0, 0.2425], ["V", "3b", 0, 0, 0.5], ["F", "18h", 0.157, 0.843, 0.5735]], "relaxed_in": "r²SCAN+U (U = 1 eV on V)", "starting_structure": "a calculated one from the Alexandria database"}, "values": {"sites": {"Na": {"Vzz_1e21_V_per_m2": -0.23, "asymmetry": 0.03, "isotope": "23Na", "quadrupole_coupling_size_MHz": 0.586, "highest_NQR_line_MHz": 0.293}, "In": {"Vzz_1e21_V_per_m2": 0.27, "asymmetry": 0.07, "Vzz_axis": "at 41° to its shortest bond (to F)", "isotope": "115In", "quadrupole_coupling_size_MHz": 5.0, "highest_NQR_line_MHz": 0.832}, "V": {"Vzz_1e21_V_per_m2": 8.76, "asymmetry": 0.01, "isotope": "51V", "quadrupole_coupling_size_MHz": 11.0, "highest_NQR_line_MHz": 2.36}, "F": {"Vzz_1e21_V_per_m2": 4.93, "asymmetry": 0.38}}}, "ground_state": {"method": "r²SCAN+U", "program": "dft", "energy_above_hull_meV_per_atom": 50, "magnetic_order": "ferromagnetic", "kind_of_order_is_decided_in_this_method": false}, "notes_on_the_results": {"notes": ["By Löwdin's projections, In's p orbital along the axis of Vzz holds 0.19 electrons, and the two across it 0.20 each on average. These counts move charge from anions to cations, so they compare only between sites with like neighbours, and to about 0.03 electron. In our tests an imbalance of under 0.2 electron followed the gradient poorly.", "The remaining notes are on the crystal's structure and ground state.", "The crystal's relaxation began in space group C2/m with 10 atoms in the primitive cell, and ended within 0.03 Å of the higher symmetry of space group R-3m.", "The magnetic order is undecided, since the lowest states are too close to rank with confidence.", "The gap depends on the order: in r²SCAN+U and on the same k-points, another state, with opposed spins and no net moment, has a gap that is 0.07 eV wider.", "The electrons with a U may settle in several states, and this is the lowest that a search found in this cell."]}, "run_times": {"this_property": ["r²SCAN+U single point with electric field gradients (10 atoms, 240 k-points, spin-polarised): 20 s on 16 vCPUs (Intel Xeon).", "r²SCAN+U single point (10 atoms, 240 k-points, spin-polarised): 49 s on 16 vCPUs (Intel Xeon).", "Together these used 18 vCPU-minutes."]}}